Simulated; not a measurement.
{"formula": "LiBi4Nb3O14", "space_group": "C2/c", "property": "refractive index and optical absorption", "method": {"name": "r²SCAN by independent particles, moved to HSE06's gap, without excitons, local fields, phonons or spin–orbit coupling", "program": "dft", "known_error": "In our tests on 54 crystals with direct gaps over 1.2 eV, it missed the refractive index measured below the gap by 3% on average, while Abbe numbers were about a quarter too high, and absorption near the edge was often only half the measured."}, "notes": ["If p, d or f levels of Bi form a band edge, spin–orbit coupling mixes them, which can brighten a weak or forbidden transition, though not one that parity forbids, and can shrink the spread between polarisations.", "The onsets share the error of HSE06's gap. In our tests on 25 oxides of early transition metals to which it gave 2 to 4 eV, HSE06 missed the measured gap, mostly an edge of absorption, by 0.4 eV on average, and was usually too wide.", "Coordinates of k are in the reciprocal axes of the conventional cell.", "The remaining notes are on the crystal's structure and ground state.", "With spin–orbit coupling a gap in r²SCAN is usually too narrow, so it needn't be nearer the real one than the gap without."], "caution": "Some of these results are doubtful; see the notes after them.", "structure": {"cell": {"a": 13.081, "b": 7.699, "c": 12.184, "beta": 101.71}, "sites": [["Li", "4e", 0, 0.0295, 0.25], ["Bi", "8f", 0.1162, 0.108, 0.0071], ["Bi", "8f", 0.1167, 0.3591, 0.4787], ["Nb", "4e", 0, 0.63, 0.25], ["Nb", "8f", 0.2481, 0.1251, 0.7598], ["O", "8f", 0.0033, 0.3554, 0.9148], ["O", "8f", 0.0174, 0.0911, 0.4105], ["O", "8f", 0.1075, 0.167, 0.7799], ["O", "8f", 0.1114, 0.4665, 0.2707], ["O", "8f", 0.2018, 0.147, 0.5874], ["O", "8f", 0.2036, 0.1463, 0.2173], ["O", "8f", 0.2091, 0.4468, 0.0885]], "relaxed_in": "r²SCAN", "starting_structure": "a measured one from the Crystallography Open Database"}, "values": {"refractive_index_at_long_wavelengths": 2.33, "electronic_permittivity": 5.45, "refractive_index_at_589_nm": 2.43, "refractive_index_at_589_nm_by_polarisation": {"along b": 2.4, "at 24° from a": 2.42, "at 36° from c": 2.46}, "birefringence_at_long_wavelengths": 0.04, "birefringence_at_589_nm": 0.05, "abbe_number": 20, "onset_of_direct_absorption_at_1_per_μm_eV": 4.07, "onset_above_band_gap_eV": 0.09, "onset_of_direct_absorption_at_10_per_μm_eV": 4.23, "direct_absorption_at_589_nm_per_μm": 0, "efficiency_of_an_ideal_solar_cell_0.5_μm_thick_by_direct_absorption_percent": 0.0}, "ground_state": {"method": "r²SCAN", "program": "dft", "energy_above_hull_meV_per_atom": 0, "magnetic_order": "none"}, "notes_on_the_results": {"notes": ["Every transition is moved up by 0.80 eV, which makes the least direct gap 4.06 eV, as in HSE06. The band gap in HSE06 is 3.99 eV, and without phonons nothing is absorbed between the two.", "The transition across r²SCAN's least direct gap, at a point near k = (0.17, 0, 0.32), is weak: its Kane energy 2|p|²/m is 0.22 eV, as a mean over polarisations. The first transition at that point whose mean Kane energy is 1 eV or more lies 0.70 eV higher.", "Some polarisation reaches 1 per μm at 4.07 eV, and at 4.16 eV all of them do, a spread of 0.09 eV. The first polarisation lies nearly perpendicular to the bc plane and the last along c, 81° apart.", "Up to 11 eV, the mean ε₂, smoothed by 0.1 eV, has a peak of 8.9 at 5.8 eV.", "Spin–orbit coupling, which is left out, narrows the least direct gap by 0.23 eV, and may move the onsets by as much.", "The remaining notes are on the crystal's structure and ground state.", "The ground state's band edges weren't searched for again with spin–orbit coupling, so its gap with that may be too wide.", "Without spin–orbit coupling, a wide gap in r²SCAN of an oxide of Bi is typically within about 10% of the measured edge of absorption."]}, "run_times": {"this_property": ["HSE06 single point with band energies (44 atoms, 15 k-points, bands at 8 k-points): 78 s on 16 vCPUs (AMD EPYC).", "r²SCAN single point with independent-particle optics (44 atoms, 30 k-points, 345 bands, k·p interpolation between the k-points): 72 s on 16 vCPUs (AMD EPYC).", "r²SCAN single point with independent-particle optics (44 atoms, 30 k-points, 1 k-point for the optics, 98 empty bands): 26 s on 16 vCPUs (AMD EPYC).", "Together these used 47 vCPU-minutes."]}}